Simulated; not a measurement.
{"formula": "Ti2NbAl5", "space_group": "I4/mmm", "property": "plasma frequency and Fermi velocity", "method": {"name": "r²SCAN", "program": "The DFT code and BoltzTraP2 26.3.1", "known_error": "In our tests on 28 metals, its plasma frequencies missed the measured ones by 13% in the median and were mostly too high, most of all in the magnets Fe and FeSn, at 1.7 and 2.6 times the measured."}, "notes": ["BoltzTraP2 interpolated the bands from 387 irreducible k-points. The sums over the Fermi surface are at 300 K, without spin–orbit coupling. The plasma frequency is Drude's, unscreened. All electrons are taken to have one mean free path λ, which isn't calculated. Correlations that make electrons heavier are left out."], "values": {"plasma_frequency_eV": 3.61, "rms_fermi_velocity_1e5_m_per_s": 3.5, "resistivity_times_mean_free_path_1e-16_ohm_m2": 14.1, "lowest_plasma_frequency_eV": 3.19, "highest_plasma_frequency_eV": 3.8, "resistivity_times_mean_free_path_along_best_axis_1e-16_ohm_m2": 12.6, "resistivity_times_mean_free_path_along_worst_axis_1e-16_ohm_m2": 18.5}, "structure": {"cell": {"a": 3.933, "c": 16.417}, "sites": [["Ti", "4e", 0, 0, 0.2445], ["Nb", "2a", 0, 0, 0], ["Al", "2b", 0, 0, 0.5], ["Al", "8g", 0, 0.5, 0.1273]], "relaxed_in": "r²SCAN", "starting_structure": "a calculated one from the Alexandria database"}, "ground_state": {"method": "r²SCAN", "program": "dft", "energy_above_hull_meV_per_atom": 29, "magnetic_order": "none"}, "notes_on_the_results": {"notes": ["The plasma frequency is 3.80 eV in the ab plane and 3.19 along c, with a root mean square of 3.61. On their own k-mesh, these sums have 0.65 states per eV and atom at the Fermi level.", "The resistivity times λ is 12.6 × 10⁻¹⁶ Ω m² in the ab plane and 18.5 along c, with a harmonic mean of 14.1."]}, "run_times": {"this_property": ["r²SCAN single point with band energies, 2 runs (8 atoms, 400 k-points): 9 s (bands at 65 k-points) and 16 s (bands at 157 k-points) on 4 vCPUs (AMD EPYC).", "r²SCAN single point with band energies, 3 runs (8 atoms, 400 k-points): from 5 s to 7 s (both of those: bands at 320 k-points) on 16 vCPUs (AMD EPYC), summing to 18 s.", "BoltzTraP2, band interpolation and Boltzmann transport, 3 runs (8 atoms, 5 bands): from 3 s (65 irreducible k-points) to 4 s (387 irreducible k-points) on 4 vCPUs (AMD EPYC), summing to 11 s.", "Together these used 7.2 vCPU-minutes."]}}